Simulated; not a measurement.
{"formula": "SnSbS2Br", "space_group": "P2_1/m", "property": "Mössbauer parameters", "of": {"nucleus": "121Sb"}, "method": {"name": "r²SCAN+rVV10", "program": "dft", "known_error": "In our tests its isomer shifts missed 16 measured ones by 0.5 mm/s on average, and its quadrupole couplings missed 83 measured ones of various elements, three of them Sb's, by 10% in the median."}, "notes": ["The parameters are for atoms at rest. Velocities are for the γ ray of 37.13 keV. The coupling is eQVzz, for the ground level's tabulated quadrupole moment Q of −543 mb (Stone, IAEA, INDC(NDS)-0833, 2021).", "The isomer shift is against InSb, from the density at the nucleus by a straight line that is fitted to the measured shifts of 16 sites. In our tests that line put InSb itself at +0.47 mm/s, and not at zero. How well it ranks similar crystals hasn't been tested.", "Spin–orbit coupling is left out, which can move the gradients at and beside Sn and Sb. In our tests it moved some heavy elements' by next to nothing, and Bi's in Bi₂Se₃ by over half.", "The remaining notes are on the crystal's structure and ground state.", "The gap in r²SCAN+rVV10 is typically 20 to 30% too narrow, by our tests."], "structure": {"cell": {"a": 7.915, "b": 3.899, "c": 10.1, "beta": 104.58}, "sites": [["Sn", "2e", 0.2187, 0.25, 0.0127], ["Sb", "2e", 0.7168, 0.25, 0.5401], ["S", "2e", 0.4357, 0.25, 0.3534], ["S", "2e", 0.8945, 0.25, 0.8593], ["Br", "2e", 0.1867, 0.25, 0.6443]], "relaxed_in": "r²SCAN+rVV10", "starting_structure": "a calculated one from the Alexandria database"}, "values": {"sites": {"Sb": {"isomer_shift_mm_per_s": -7.47, "quadrupole_coupling_mm_per_s": 6.7, "Vzz_1e21_V_per_m2": -15.3, "asymmetry": 0.29, "Vzz_axis": "at 21° to its shortest bond (to S)"}}}, "ground_state": {"method": "r²SCAN+rVV10", "program": "dft", "energy_above_hull_meV_per_atom": 77, "magnetic_order": "none"}, "notes_on_the_results": {"notes": ["By Löwdin's projections, Sb's valence shell holds 1.91 s and 2.27 p electrons, of which the p orbital along the axis of Vzz holds 0.83 electrons, and the two across it 0.72 each on average. These counts move charge from anions to cations, so they compare only between sites with like neighbours, and to about 0.03 electron. In our tests an imbalance of under 0.2 electron followed the gradient poorly. In a few test crystals an s electron was worth about −19 mm/s of shift, and a p electron +1."]}, "run_times": {"this_property": ["r²SCAN+rVV10 single point with electric field gradients (10 atoms, 120 k-points): 27 s on 4 vCPUs (Intel Xeon).", "r²SCAN+rVV10 single point (10 atoms, 120 k-points): 33 s on 4 vCPUs (Intel Xeon).", "Together these used 4.0 vCPU-minutes."]}}